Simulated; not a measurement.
{"subject": "Diffusion of one Ru adatom on Ti(0001) under 1.5% of biaxial compression", "series": ["Adatoms on Ti(0001) under 1.5% of biaxial compression, in which the adatom changes", "Ru adatoms on Ti(0001), under strain, in which the biaxial strain changes"], "substrate": "The cell has Ti₆₄ and one adatom, in 11.43 × 11.43 Å at 60°, and is 22.2 Å high. It was cut from the hcp crystal (a = 2.901 Å in PBEsol, and r²SCAN+rVV10's c/a of 1.580), with close-packed rows along x, and its lowest 32 atoms are held. In PBEsol the slab's moments of over 0.3 μB are all parallel. The clean slab was relaxed in each semilocal method, also from one random shake, which found nothing lower by over 0.02 eV. No other reconstruction was tried, whatever the real face does.", "method": {"PBEsol": "Plane-wave PAW in the DFT code, with a cutoff of 420 eV (the middle of a smooth one), 3 × 3 k-points centred on Γ, Gaussian smearing of 0.15 eV extrapolated to zero, and a dipole correction. Spin is collinear, with a free moment. Each site and saddle is converged to 0.03 eV/Å on DFT's own forces, and each saddle's DFT curvature along its path is negative or nearly zero, unless a doubt says otherwise. Forces had an SCF tolerance of 1e-6 eV an atom, which is looser than the default. Each energy had the default, and the program's search for lower electronic states. In a magnetic slab that search keeps the order of the slab's moments.", "r²SCAN+rVV10": "Converged in the same way at its own lattice constant (+0.9%), with a cutoff of 450 eV. Its points began at PBEsol's, and it had no search of its own for other sites or paths.", "RPBE": "Converged in the same way at its own lattice constant (+2.3%), with a cutoff of 420 eV. Its points began at PBEsol's, and it had no search of its own for other sites or paths.", "search": "The learned potential PET-MAD-S v1.6.0 and then PET-OMAD-S v1.0.0, corrected to this case's 10 PBEsol points, proposed the structures. From 6 unlike places it found 1 site and traced 1 path between sites, and 1 exchange with one surface atom, of which DFT followed the lowest if it came within about 0.6 eV of the hops. Every energy here is DFT's, but which sites a saddle joins, and the stability of each point in other directions, rest on that corrected potential. An exchange that DFT didn't follow can still end far below the adatom's lowest site.", "left_out": "The energies have no zero-point or thermal part, and no spin–orbit coupling. The cell is neutral, and the surface has no defects but those named."}, "known_errors": ["No measurement on a strained, capped, alloyed or partly covered metal was compared. Against 87 measured barriers on flat faces, mostly of metals, r²SCAN+rVV10's median error is 26% (0.08 eV), more often too high than too low, which misses our mark of 20%. Between cases that share an adatom or a substrate and differ by over 0.1 eV, it has the right order in 169 of 186 pairs, with a mean error of 47% of the mean difference. The measurements have errors too, and those of different laboratories sometimes differ severalfold. On the 67 that all three have, the median errors are 25% in r²SCAN+rVV10, 26% in PBEsol and 19% in RPBE.", "Against 26 measured adsorption energies of metal atoms, nearly all on metals, r²SCAN+rVV10's median error is 26% (0.53 eV; always guessing the measured median gives 15%), and it binds too strongly in 21. That misses our mark of 10%.", "A harder search from other starts, begun on another potential, was made for 24 random cases of this sort. It changed none of 31 barriers by over 0.03 eV, and 2 more had a value in only one of the searches. Rearranged structures are only met by chance, and it met one over 0.1 eV below the usual search's lowest in 1 of those cases. In one its lowest site was 1.6 eV (20%) higher.", "In 15 random cases on flat metals, two more layers with a finer k-mesh and more vacuum changed barriers by a mean of 0.01 eV (2% of their mean size) and at most 0.03 eV, and adsorption energies by a mean of 0.04 eV (1% or less of their mean size) and at most 0.14 eV. In 1 case the larger cell gave no barrier. In one more the two cells' lowest sites were unlike structures, 2.8 eV apart.", "In 11 random cases on flat metals, a wider cell changed barriers by a mean of 0.01 eV (3% of their mean size) and at most 0.07 eV, and adsorption energies by a mean of 0.04 eV (1% of their mean size) and at most 0.11 eV. In one more the two cells' lowest sites were unlike structures, 1.1 eV apart."], "meanings": "An adsorption energy is from the clean slab and the free atom, and is negative where the atom binds. A barrier for hopping is the highest saddle on the lowest route that was found from the adatom's lowest site to a copy of it, less that site's energy. A structure counts as rearranged, and not as a site, if an atom of the slab has left its place, or if the adatom lies over 2 Å below where it would touch the slab from above (by covalent radii).", "doubts": ["Some of these results are doubtful; see the notes after them."], "energies_eV": {"barrier for hopping, in the easiest direction": {"PBEsol": 0.335, "r²SCAN+rVV10": 0.223, "RPBE": 0.267}, "adsorption energy": {"PBEsol": -8.012, "r²SCAN+rVV10": -6.543, "RPBE": -6.39}}, "agreement_between_methods": ["The barrier for hopping spans 0.112 eV among these 3 methods, or 41% of their mean size.", "The adsorption energy spans 1.622 eV among these 3 methods, or 23% of their mean size.", "They agree on the sign of each energy that more than one of them gives."], "rates_per_second": {"about": "At 25, 100, 250 and 400 °C, for crossing one copy of that saddle from the site that its barrier counts from, by transition-state theory with no tunnelling or recrossing. Every method takes PBEsol's prefactors, which treat the adatom alone, on a held slab, as a quantum harmonic oscillator. The prefactors haven't been checked against measurements, and an error of 0.1 eV in a barrier changes a rate 49-fold at 25 °C and 5.6-fold at 400 °C.", "hopping, in the easiest direction": {"prefactor": "2.4e12, 2.3e12, 2.3e12, 2.3e12 (from vibrations of 2.6, 2.6 and 6.7 THz at the site, and 3.0 and 6.5 THz across the saddle)", "PBEsol": "5.1e6, 7.0e7, 1.4e9, 7.3e9", "r²SCAN+rVV10": "4.0e8, 2.3e9, 1.7e10, 5.0e10", "RPBE": "7.2e7, 5.8e8, 6.3e9, 2.3e10", "fastest_over_slowest": "78, 33, 12, 6.9"}}, "routes_in_PBEsol": {"barrier for hopping, in the easiest direction": "Routes of this height span the whole plane. On the corrected potential one of them has 1 move, of 2.9 Å, and advances by (2.9, 0.0) Å."}, "sites_and_saddles_in_PBEsol": {"lowest site": {"place": "an fcc hollow (above no atom of the second layer)", "nearest_neighbours_A": "1 Ti at 2.32, 2 Ti at 2.33", "height_over_the_clean_slab's_outermost_atom_A": 1.53, "most_displaced_atom_of_the_slab": "Ti, by 0.19 Å", "adatom's_Hirshfeld_moment_muB_along_the_top_layer's": -0.01, "change_in_the_work_function_eV": -0.1, "atoms_around_the_adatom_A": "Ru 0.00 0.00 0.00; Ti 1.42 0.82 -1.65; Ti 0.00 -1.64 -1.65; Ti -1.42 0.82 -1.65; Ti 2.75 -1.59 -1.39; Ti 0.00 3.18 -1.39; Ti -2.76 -1.59 -1.39; Ti 1.46 -0.85 -3.80; Ti 0.00 1.69 -3.80; Ti -1.46 -0.84 -3.80"}, "saddle of the hop": {"energy_over_the_lowest_site_eV": 0.335, "place": "0.5 Å from an hcp hollow (above an atom of the second layer)", "nearest_neighbours_A": "1 Ti at 2.23, 2 Ti at 2.42", "height_over_the_clean_slab's_outermost_atom_A": 1.57, "most_displaced_atom_of_the_slab": "Ti, by 0.33 Å", "adatom's_Hirshfeld_moment_muB_along_the_top_layer's": -0.01, "change_in_the_work_function_eV": -0.08, "adatom's_rough_share_of_the_motion_along_the_path": 0.69, "atoms_around_the_adatom_A": "Ru 0.00 0.00 0.00; Ti 0.00 1.16 -1.90; Ti -1.36 -1.33 -1.50; Ti 1.36 -1.33 -1.50; Ti -2.77 1.14 -1.37; Ti 2.77 1.14 -1.37; Ti 0.00 -0.64 -3.89; Ti 0.00 -3.87 -1.58"}}, "clean_surface": {"work_function_eV": {"PBEsol": 4.54, "r²SCAN+rVV10": 4.06, "RPBE": 4.06}, "top_layer's_d_band_centre_from_the_Fermi_level_eV": {"PBEsol": {"Ti": 1.08}}, "largest_Hirshfeld_moment_of_an_atom_muB": {"PBEsol": 0.66, "r²SCAN+rVV10": 1.59, "RPBE": 1.11}}, "free_atom": {"moment_muB": {"PBEsol": 4.0, "r²SCAN+rVV10": 4.0, "RPBE": 4.0}}, "notes_on_the_results": {"doubts": ["For the lowest site, saddle of the hop and clean slab, the program warned in PBEsol that it couldn't confirm the electronic state as the lowest."]}, "run_times": ["r²SCAN+rVV10 relaxation of a bulk metal in the DFT code (2 atoms): 12 s on 8 vCPUs (AMD EPYC).", "r²SCAN+rVV10 relaxation of a clean slab (64 atoms): 1,261 s on 16 vCPUs (AMD EPYC).", "PBEsol relaxation of a bulk metal in the DFT code (2 atoms): 9 s on 8 vCPUs (AMD EPYC).", "PBEsol relaxation of a clean slab, 2 runs (64 atoms): 81 to 819 s each on 16 vCPUs (AMD EPYC, Intel Xeon).", "search for sites and paths on the learned potential PET-MAD-S v1.6.0 (65 atoms): 366 s on 8 vCPUs (AMD EPYC).", "PBEsol single points that steer the search in the DFT code, 3 runs (65 atoms): 190 to 614 s each on 16 vCPUs (AMD EPYC, AMD EPYC 9R45, Intel Xeon).", "search for sites and paths on the learned potential PET-OMAD-S v1.0.0, corrected to the DFT points so far, 3 runs (65 atoms): 69 to 240 s each on 8 vCPUs (AMD EPYC).", "PBEsol points that settle a minimum, and its search for lower states, in the DFT code (65 atoms): 1,444 s on 16 vCPUs (AMD EPYC 9755).", "PBEsol points that settle a saddle, and its search for lower states, in the DFT code (65 atoms): 1,451 s on 16 vCPUs (AMD EPYC).", "PBEsol single point of a clean slab, with the search for lower states, in the DFT code (64 atoms): 470 s on 16 vCPUs (AMD EPYC).", "PBEsol states of a free atom in the DFT code (1 atoms): 14 s on 8 vCPUs (AMD EPYC).", "PBEsol single points for the adatom's vibrations in the DFT code, 2 runs (65 atoms): 332 to 767 s each on 16 vCPUs (AMD EPYC, Intel Xeon).", "r²SCAN+rVV10 single point of a clean slab, with the search for lower states, in the DFT code (64 atoms): 1,100 s on 16 vCPUs (AMD EPYC 9755).", "r²SCAN+rVV10 states of a free atom in the DFT code (1 atoms): 40 s on 8 vCPUs (AMD EPYC).", "r²SCAN+rVV10 points that settle a minimum, and its search for lower states, in the DFT code (65 atoms): 1,188 s on 16 vCPUs (Intel Xeon 6975P-C).", "r²SCAN+rVV10 points that settle a saddle, and its search for lower states, in the DFT code (65 atoms): 970 s on 16 vCPUs (AMD EPYC).", "RPBE relaxation of a bulk metal in the DFT code (2 atoms): 9 s on 8 vCPUs (AMD EPYC).", "RPBE relaxation of a clean slab, 2 runs (64 atoms): 89 to 348 s each on 16 vCPUs (AMD EPYC, Intel Xeon).", "RPBE single point of a clean slab, with the search for lower states, in the DFT code (64 atoms): 494 s on 16 vCPUs (Intel Xeon).", "RPBE states of a free atom in the DFT code (1 atoms): 16 s on 8 vCPUs (AMD EPYC).", "RPBE points that settle a minimum, and its search for lower states, in the DFT code (65 atoms): 1,783 s on 16 vCPUs (Intel Xeon).", "RPBE points that settle a saddle, and its search for lower states, in the DFT code (65 atoms): 933 s on 16 vCPUs (Intel Xeon)."]}